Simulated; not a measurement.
{"formula": "CaMoO4", "space_group": "I4_1/a", "property": "a calculation that gave no result", "of": {"calculation": "a search for hops in a learned potential", "settings": {"ion": "O", "by": "interstitial"}}, "method": {"name": "a search for hops in a learned potential, for the crystal as relaxed in r²SCAN", "program": "UPET 0.3.1, and the DFT code"}, "notes": ["The remaining notes are on the crystal's structure and ground state.", "In a wide-gap oxide of Ti, V, Nb, Ta, Mo or W, the gap in r²SCAN is typically 0 to 15% below the measured edge of absorption, by our tests."], "caution": "Some of these results are doubtful; see the notes after them.", "structure": {"origin_choice": 2, "cell": {"a": 5.226, "c": 11.382}, "sites": [["Ca", "4a", 0, 0.25, 0.125], ["Mo", "4b", 0, 0.25, 0.625], ["O", "16f", 0.1505, 0.0075, 0.7098]], "relaxed_in": "r²SCAN", "starting_structure": "a measured one from the Crystallography Open Database"}, "ground_state": {"method": "r²SCAN", "program": "dft", "energy_above_hull_meV_per_atom": 0, "magnetic_order": "none"}, "notes_on_the_results": {"notes": ["No barrier is given for interstitial O, since the search in the learned potential failed to reach the saddle of a hop that may decide the barrier, and a second search, in PET-OMat, gave no sound path either. So DFT had no sound path to calculate. The search ran in the learned potential PET-MAD, in a supercell of 96 atoms that repeats every 10.5 Å, with the crystal's lattice held. The interstitial and its saddles were then relaxed again in a cell of 192 atoms (13.6 Å), whose energies are given. The potential has no notion of charge. The interstitial can rest in several forms. Form A is at (0.14, 0.38, 0.48), with 1 Mo at 1.97 Å and 1 O at 1.48 Å. Form B, which is 0.22 eV higher, is at (0.27, 0.10, 0.70), with 1 Mo at 1.94 Å and 1 O at 1.48 Å. Energies are counted from the interstitial's lowest form. The interstitial's lowest hops are one from form A to form B, in which 2 atoms move together, by 0.86 and 0.81 Å, with its saddle at 0.43 eV; one from form A to form B, in which 2 atoms move together, by 3.35 and 0.81 Å, at 1.72 eV in the smaller cell; one from form A to form A, in which 2 atoms move together, by 3.35 and 0.86 Å, at 1.72 eV in the smaller cell; one from form A to form B, in which 2 atoms move together, by 2.42 and 0.86 Å, at 1.81 eV in the smaller cell. A saddle that is given only for the smaller cell couldn't be followed into the larger. Of 31 candidate hops, 6 were followed to a saddle, and 2 of those proved to be several hops in a row. As the potential relaxes them, without DFT, the hops that it followed to a saddle cross the crystal along c at 1.72 eV, which is at best an upper limit. That figure doesn't count as a value. Halfway along, and roughly relaxed by the potential in the smaller cell, one hop whose saddle wasn't reached lies at 0.08 eV (though its saddle is probably over 0.22). The search broke down there, so that is no result. Its band had its highest image at 1.83 eV when given up, which is no result either. The search was then repeated with PET-OMat as the potential. As the potential relaxes them, without DFT, the hops that it followed to a saddle cross the crystal in all three directions at 0.83 eV, which is at best an upper limit. That figure doesn't count as a value. Halfway along, and roughly relaxed by the potential in the smaller cell, 3 hops whose saddles weren't reached lie at 0.04 eV (though its saddle is probably over 0.25), 0.38 eV and 0.86 eV. The search broke down there, so that is no result. One of their bands had its highest image at 9.01 eV when given up, which is no result either. Every barrier, place, length and energy here, but the perfect crystal's, comes from structures that the learned potential relaxed and DFT didn't. Fixed settings of the search for hops, unless a run says otherwise: BFGS relaxes the defect's forms to 0.015 eV/Å or for 150 steps, whichever comes first. A band starts with 5 to 9 images between its ends, and has springs of 1 eV/Å² and the improved tangent. FIRE moves it to 0.3 eV/Å or for 25 steps, and then, with its top image climbing and looser limits for the others, to 0.04 eV/Å or for 80 steps. A band that passes a resting place is split there. A top image that hasn't settled is then moved on its own, by BFGS. A hop is given up if its ends relax to other places, if over 0.12 eV/Å is left on its top image, or if an atom jumps over 2.2 Å between images. In a larger cell BFGS relaxes each form and saddle to 0.01 eV/Å or for 110 steps, with a saddle kept from moving along its band. Any band still running 120 minutes into the search is stopped, and so is any relaxation at 180 minutes. Within one search, any second potential only recalculates the energies, with no atom moved, and its figures aren't given here.", "In hindsight, the atoms don't move in step in the hop whose moves are 2.42 and 0.86 Å, though they're said to move together. At the top of its path, at least one of them has under a third of the fastest one's pace, for the length of its move.", "The remaining notes are on the crystal's structure and ground state.", "Learned potentials relaxed some other structures of this formula and put them higher, and DFT didn't calculate them, so one may still be lower."]}, "run_times": {"this_calculation": ["The learned potential PET-MAD, relaxations and nudged elastic bands for an interstitial's hops (97 atoms, at least 6 paths, minima and saddles relaxed again with 193 atoms): 1.7 h on 16 vCPUs (AMD EPYC).", "The learned potential PET-OMat, relaxations and nudged elastic bands for an interstitial's hops (97 atoms, at least 10 paths, minima and saddles relaxed again with 193 atoms): 1.8 h on 16 vCPUs (AMD EPYC).", "Together these used 56 vCPU-hours."]}}